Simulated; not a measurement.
{"formula": "Na2Ca3PaS6", "space_group": "C2/m", "property": "orbital make-up of the electronic states", "method": {"name": "r²SCAN, with Löwdin's projections of the states", "program": "our DFT code", "known_error": "In our tests on 61 crystals, our DFT code and VASP agreed within 0.05 eV on a centre and 1 point on a share nine times in ten, but another choice of orbitals often changes a share by 10 to 60% of itself, and typically moves a centre by 0.1 eV, or by 0.3 for an early metal's d and 0.7 for a metal's p."}, "notes": ["Our DFT code projects the states on free atoms' orbitals, made orthogonal by Löwdin's method, and our own script averages over energy, so counts and shares are approximate.", "A shell's centre is the mean energy of the middle 80% of its filled states, over all its element's atoms, and its marks are the means around their 10% and 90% points. Its count includes its share of the bonds, so a formally empty shell has one too.", "Energies are from the valence-band top, and states are counted down to −12 eV, or −17 for Pa 6d and S 3p. A shell may have gaps between its marks, so its centre is a mean and needn't be a level. Weight in a distant band can pull a mark far out, and the centre too.", "In reality the 5f states of Pa are much changed by spin–orbit coupling and by correlation, which are left out, so their figures are only a rough guide.", "The shares of the highest filled and the lowest empty state are means over any states that are degenerate with them. Those within 0.3 eV can differ, since a flatter band nearby can outweigh that state.", "The rest of the states lies in shells that aren't named, such as most elements' outer s, or in no orbital, as between the atoms. Most metals' empty p shells aren't projected on, so their neighbours' counts and shares take in part of that weight.", "The empty d shell of Ca is projected on for the shares, and not for the counts.", "The d shells of Ca and Pa are wide enough to take in part of the neighbours' states, so their weight in the filled states can be too high.", "The remaining notes are on the crystal's structure and ground state.", "Few compounds of Pa have been made, so a missing competing phase is likelier than usual.", "A partly filled 5f shell has several states in r²SCAN, and a calculation can end in one that is up to 0.1 eV per atom above the lowest, with another gap and another ranking of the magnetic orders.", "r²SCAN puts the filled 5f levels of protactinium too high and the empty ones too low, so the real gap may be much wider than r²SCAN's.", "With spin–orbit coupling a gap in r²SCAN is usually too narrow, so it needn't be nearer the real one than the gap without.", "r²SCAN can choose the wrong magnetic order, or give one to a crystal that really has none."], "caution": "The crystal's structure or ground state is in some doubt; see the notes after the results.", "values": {"filled_shells": {"Pa 6d": {"electrons_per_atom": 2.4, "centre_eV": null, "lower_mark_eV": null, "upper_mark_eV": -3.3}, "Pa 5f": {"electrons_per_atom": 1.8, "centre_eV": -1.25, "lower_mark_eV": -3.3, "upper_mark_eV": 0.0}, "S 3p": {"electrons_per_atom": 5.1, "centre_eV": -3.35, "lower_mark_eV": -4.5, "upper_mark_eV": -2.5}}, "shares_within_0.3_eV_of_the_valence_band_top_percent": {"Pa 5f": 98, "Ca 3d": 1}, "shares_within_0.3_eV_of_the_conduction_band_bottom_percent": {"Pa 5f": 65, "Ca 3d": 18, "Pa 6d": 8, "S 3p": 5, "the rest": 5}, "shares_of_the_highest_filled_state_percent": {"Pa 5f": 99}, "shares_of_the_lowest_empty_state_percent": {"Ca 3d": 44, "Pa 6d": 41, "S 3p": 4, "the rest": 10}, "other_spins_edge_below_the_valence_band_top_eV": 2.17, "other_spins_edge_above_the_conduction_band_bottom_eV": 0.15, "top_and_bottom_have_opposite_spins": false}, "structure": {"cell": {"a": 6.997, "b": 12.094, "c": 6.961, "beta": 109.59}, "sites": [["Na", "4g", 0, 0.1658, 0], ["Ca", "2c", 0, 0, 0.5], ["Ca", "4h", 0, 0.33, 0.5], ["Pa", "2b", 0, 0.5, 0], ["S", "4i", 0.2662, 0, 0.2479], ["S", "8j", 0.243, 0.3407, 0.2519]], "relaxed_in": "r²SCAN", "starting_structure": "a calculated one from the Alexandria database"}, "ground_state": {"method": "r²SCAN", "program": "our DFT code", "energy_above_hull_meV_per_atom": 8, "magnetic_order": "ferromagnetic", "kind_of_order_is_decided_in_this_method": false}, "notes_on_the_results": {"notes": ["Part of Pa 6d lies far down, among the s bands, which pull its lower mark down to −13.2 eV, and can pull its centre too, which comes out at −5.55 eV, so neither is given as a value.", "The remaining notes are on the crystal's structure and ground state.", "The ground state's moments on protactinium are the spins alone, without the orbital moments that spin–orbit coupling brings. The real moments on protactinium, and their order, may be quite different, or they may vanish.", "The magnetic order is undecided, since the lowest states are too close to rank with confidence.", "The gap depends on the order: in r²SCAN and on the same k-points, another state, with opposed spins and no net moment, has a gap that is 0.09 eV wider."]}, "run_times": {"this_property": ["Our DFT code, r²SCAN single point with density of states, 2 runs (12 atoms, 5×5×5 k-mesh, 900-point k-mesh for the density of states, spin-polarised): 90 s to 1.7 min each on 16 vCPUs (Intel Xeon).", "Of these, the runs added for the analysis of the shells (methods run: r²SCAN) used 28 vCPU-minutes.", "Of these, the runs added for the analysis of the band edges (methods run: r²SCAN) used 24 vCPU-minutes.", "A calculation may also rest on runs that weren't added for it."]}}